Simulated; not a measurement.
{"formula": "Sr2Ir3PdGe4", "space_group": "P-4m2", "property": "Mössbauer parameters", "of": {"nucleus": "193Ir"}, "method": {"name": "r²SCAN", "program": "dft", "known_error": "These runs use's own PAW data, which differ from the ground state's."}, "notes": ["Spin–orbit coupling is left out, which can move the gradients at and beside Ir. In our tests it moved some heavy elements' by next to nothing, and Bi's in Bi₂Se₃ by over half."], "structure": {"cell": {"a": 4.351, "c": 10.056}, "sites": [["Sr", "2g", 0, 0.5, 0.253], ["Ir", "1a", 0, 0, 0], ["Ir", "2g", 0, 0.5, 0.6245], ["Pd", "1b", 0.5, 0.5, 0], ["Ge", "1c", 0.5, 0.5, 0.5], ["Ge", "1d", 0, 0, 0.5], ["Ge", "2g", 0, 0.5, 0.872]], "relaxed_in": "r²SCAN", "starting_structure": "a calculated one from the Alexandria database"}, "values": {"sites": {"Ir1": {"isomer_shift_mm_per_s": -0.02, "quadrupole_splitting_mm_per_s": 0.54, "Vzz_1e21_V_per_m2": 3.49, "asymmetry": 0, "Vzz_axis": "along c"}, "Ir2": {"isomer_shift_mm_per_s": 0.77, "quadrupole_splitting_mm_per_s": -1.17, "Vzz_1e21_V_per_m2": -7.58, "asymmetry": 0.09, "Vzz_axis": "along c (towards a neighbouring Ge)"}}, "mean_isomer_shift_mm_per_s": 0.51}, "ground_state": {"method": "r²SCAN", "program": "dft", "energy_above_hull_meV_per_atom": 66, "magnetic_order": "none"}, "notes_on_the_results": {"notes": ["The parameters are for atoms at rest. Velocities are for the γ ray of 73 keV. The splitting has the sign of eQVzz, for the ground level's tabulated quadrupole moment Q of +751 mb (Stone, IAEA, INDC(NDS)-0833, 2021). A site's number counts its element's sites in the structure's order.", "By Löwdin's projections in the DFT code, Ir1's d orbitals hold 8.12 electrons, and dxy + dx²−y² − (dxz + dyz)/2 − dz² is −0.24, with z along the axis of Vzz; Ir2's d orbitals hold 8.14 electrons, and dxy + dx²−y² − (dxz + dyz)/2 − dz² is −0.02, with z along the axis of Vzz. These counts move charge from anions to cations, so they compare only between sites with like neighbours, and to about 0.03 electron. A positive imbalance makes Vzz more positive, but uneven p orbitals, which aren't counted, often outweigh it.", "The isomer shift is against Ir metal, from the density at the nucleus by a straight line that is fitted to the measured shifts of 7 sites. So few sites make the known error itself unsure, and five of them are complex ions, which we calculated in salts of our own choice."]}, "run_times": {"this_property": ["r²SCAN single point with electric field gradients (10 atoms, 2,048 k-points): 98 s on 4 vCPUs (Intel Xeon).", "r²SCAN single point with electric field gradients on a coarser k-mesh as a check (10 atoms, 968 k-points): 95 s on 4 vCPUs (Intel Xeon).", "r²SCAN single point (10 atoms, 486 k-points): 57 s on 4 vCPUs (AMD EPYC).", "Together these used 17 vCPU-minutes."]}}